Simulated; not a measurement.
{"formula": "Ag(XeF2)2(PF6)", "space_group": "I4/mcm", "property": "band gap under pressure", "method": {"name": "r²SCAN+rVV10, from cells of slightly less and more volume with the shape and atoms relaxed, at 0 K", "program": "dft", "known_error": "In our tests of r²SCAN on nine mostly stiff crystals without moments, the gap's dE/d ln V was on average 1.0 eV from the measured one and its dE/dP 7 meV per GPa, though a soft crystal's error per GPa can be many times that."}, "notes": ["Its molecules, chains or layers are only weakly bound to one another, so the modulus, and any slope per GPa, is rough.", "The slopes leave out spin–orbit coupling, which can change them.", "The remaining notes are on the crystal's structure and ground state.", "A measured crystal that otherwise matches it is reported with a distortion to a lower symmetry, which the calculated one lacks.", "r²SCAN+rVV10 puts Cu's and Ag's filled d levels too high, so such a compound's gap is typically 1 to 2 eV too narrow, and can close."], "structure": {"cell": {"a": 8.211, "c": 12.675}, "sites": [["Ag", "4d", 0, 0.5, 0], ["P", "4c", 0, 0, 0], ["Xe", "8e", 0.25, 0.25, 0.25], ["F", "8f", 0, 0, 0.1276], ["F", "16k", 0.0838, 0.1786, 0], ["F", "16l", 0.116, 0.616, 0.1464]], "relaxed_in": "r²SCAN+rVV10", "starting_structure": "a measured one from the Crystallography Open Database"}, "values": {"gap_slope_with_pressure_meV_per_GPa": -49.2, "gap_slope_with_log_volume_eV": 1.77, "least_direct_gap_slope_with_log_volume_eV": 2.59, "hydrostatic_bulk_modulus_GPa": 36.0}, "ground_state": {"method": "r²SCAN+rVV10", "program": "dft", "energy_above_hull_meV_per_atom": 0, "band_gap_eV": 1.7, "band_gap_with_spin_orbit_eV": 1.65, "magnetic_order": "none"}, "notes_on_the_results": {"notes": ["With 2% less and more volume (steps of 0.02 in ln V), and the shape and atoms relaxed, the pressure changes by +0.77 and −0.67 GPa, which is a bulk modulus of 36.0 GPa. Each 1% of volume changes a by 0.47% and c by 0.06%.", "The r²SCAN+rVV10 gap changes by −34 meV when squeezed and by +37 meV when stretched, so dE/d ln V is 1.77 eV and dE/dP is −49.2 meV per GPa.", "The least direct gap changes by −51 meV when squeezed and by +52 meV when stretched, so its dE/d ln V is 2.59 eV and its dE/dP is −71.8 meV per GPa.", "The remaining notes are on the crystal's structure and ground state.", "Its volume ends 6% smaller than in the measured structure from which it began. The calculation leaves out thermal and zero-point expansion.", "The crystal's relaxation began in space group I-4c2 with 28 atoms in the primitive cell, and ended within 0.03 Å of the higher symmetry of space group I4/mcm."]}, "run_times": {"this_property": ["r²SCAN+rVV10 relaxation in a fixed cell, 5 runs (28 atoms, 5×5×5 k-mesh): from 25 s (2 steps) to 45 s (4 steps) on 16 vCPUs (AMD EPYC), summing to 2.9 min.", "r²SCAN+rVV10 single point with band energies, 3 runs (28 atoms, 3×3×3 k-mesh, bands at 33 k-points): 19 to 23 s each on 16 vCPUs (AMD EPYC), summing to 62 s.", "Together these used 62 vCPU-minutes."]}}